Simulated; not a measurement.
{"reaction": "ZrCl4(thf) → ZrCl4 + THF", "what": "Loss of thf from tetrachloro(tetrahydrofuran)zirconium as a neutral molecule, in the gas", "ligands": {"thf": "tetrahydrofuran"}, "about": "Each species is calculated as one uncharged molecule in vacuum, in its lowest form found, whatever its form in a real solid, liquid or vapour. Molecules are chosen to fill series, and some have never been made.", "series": ["Loss of thf from MCl4(thf) as a neutral molecule, in the gas", "Loss of L from ZrCl4L as a neutral molecule, in the gas", "Loss of thf from Zr(thf)Z4 as a neutral molecule, in the gas"], "method": {"program": "The DFT code, in Gaussian basis sets, with all electrons and scalar relativity (X2C).", "structures": "Shapes, conformers and spins were searched with the learned potential OrbMol-v2. The lowest few of each spin were then relaxed in PBE0-D3(BJ), which also gave the harmonic vibrations. That used x2c-TZVPPall on C and H, and the energies' basis on other atoms.", "energies": "Single points on those structures, each with a search for lower electronic states, in x2c-TZVPPall (quadruple zeta from K on) with added diffuse functions, and with no counterpoise correction. Open shells are unrestricted, and so is a singlet where that lowers it. Each species has the spin that is lowest in ωB97M-V, which is the main method. ωB97M(2) is a double hybrid.", "CCSD(T)": "On restricted Hartree–Fock orbitals, in x2c-TZVPPall, plus MP2's change on going to x2c-QZVPPall with added diffuse functions. Hf to Hg instead have cc-pwCVTZ-PP and cc-pwCVQZ-PP, with core potentials. The valence is correlated, with any shells just under it, and the rest is frozen. It isn't extrapolated to a complete basis.", "thermal_terms": "An ideal gas at 1 bar, of rigid rotors with PBE0-D3(BJ)'s unscaled harmonic vibrations. The entropy of modes under about 100 cm⁻¹ is damped by Grimme's formula. Only one conformer counts, so entropies and free energies of floppy molecules are rough. All the methods share these terms, and the spin–orbit shift.", "charges_and_bond_orders": "Intrinsic charges and spin populations come from the DFT code's own form of intrinsic atomic orbitals, and bond orders are Wiberg–Mayer indices in similar orbitals.", "spin_orbit_coupling": "Its shift is that of self-consistent two-component PBE0, in a triple-zeta basis with spin–orbit core potentials on heavy atoms. A light degenerate radical has its first-order lowering instead, and a free F, Cl or Br atom has its hydride's shift plus that lowering (an atom's from the DFT code's built-in PBE atom)."}, "check_against_measurements": "This reaction counts as unchecked, as the check had too few cases like it. On 25 measured binding enthalpies of neutral ligands (mostly CO on transition metals, and amines and ethers on group 13), ωB97M-V is off by a mean of 13 kJ/mol (12%), and misses the marks that were set beforehand.", "check_of_the_search": "Of 139 random reactions that were searched again, with 2.5 times the effort and other random starts, 0 of 263 species and 2 of 32 saddles came out over 4 kJ/mol lower. The largest fall in a barrier was 41 kJ/mol (13%). The reaction enthalpies moved by a mean of 0.1 kJ/mol (0.04%). That leaves out 1 whose repeat hadn't ended.", "products_less_reactants": {"enthalpy_at_298_K_kJ_per_mol": {"ωB97M-V": 92.3, "PBE0-D3(BJ)": 82.5, "r²SCAN-D4": 84.1, "ωB97M(2)": 92.7, "CCSD(T)": 93.3}, "agreement": "The 5 values agree on its sign. They span 11 kJ/mol, or 12% of ωB97M-V's.", "its_parts_kJ_per_mol": {"ωB97M-V electronic energy": 99.5, "spin–orbit shift": 0.0, "PBE0-D3(BJ) zero-point energy": -6.3, "heating to 298 K": -0.8}, "PBE0-D3(BJ)_entropy_at_298_K_J_per_mol_K": 157, "ωB97M-V_Gibbs_energy_at_1_bar_kJ_per_mol": {"298 K": 45, "500 K": 12, "700 K": -20}, "D3(BJ)_dispersion's_part_of_PBE0's_value_kJ_per_mol": 22.0}, "the_broken_bond_in_PBE0-D3(BJ)": {"ligand": "thf", "distances_Å": {"Zr–O": 2.312}, "bond_order": 0.29, "relaxed_force_constant_N_per_m": 80, "ligand's_intrinsic_charge_e": 0.17, "ligand's_Bader_charge_e": 0.06, "electronic_energy_to_part_the_unrelaxed_fragments_kJ_per_mol": 127, "their_relaxation_afterwards_kJ_per_mol": {"the rest": -33, "the ligand": -4}}, "ceilings_on_the_rate": {"method": "A rough ceiling, as no path was searched: the equilibrium constant, times the rate at which the two products would rejoin if every collision of hard spheres 5 Å across did so, and at most kT/h. A barrier to rejoining, a change of spin or the need to line up makes the real rate lower, perhaps by powers of ten. It's the forward rate alone, in the high-pressure limit, so a small molecule at a reactor's pressure can be far slower, and a surface far faster. The rates aren't checked against measurements, and an error of 10 kJ/mol changes one 8-fold at 300 °C. The methods share their entropies, whose error can be tenfold too, and isn't in the spread.", "200 °C": {"log10_of_the_rate_per_s": {"ωB97M-V": 7.9, "PBE0-D3(BJ)": 8.9, "r²SCAN-D4": 8.8, "ωB97M(2)": 7.8, "CCSD(T)": 7.7}, "spread_across_methods_in_powers_of_ten": 1.2, "in_ωB97M-V": {"set_by": "the products' parting", "ΔH_kJ_per_mol": 89, "log10_of_the_prefactor_of_exp(−ΔH/RT)_per_s": 17.7}}, "300 °C": {"log10_of_the_rate_per_s": {"ωB97M-V": 9.6, "PBE0-D3(BJ)": 10.5, "r²SCAN-D4": 10.4, "ωB97M(2)": 9.6, "CCSD(T)": 9.5}, "spread_across_methods_in_powers_of_ten": 1.0, "in_ωB97M-V": {"set_by": "the products' parting", "ΔH_kJ_per_mol": 88, "log10_of_the_prefactor_of_exp(−ΔH/RT)_per_s": 17.6}}, "400 °C": {"log10_of_the_rate_per_s": {"ωB97M-V": 10.8, "PBE0-D3(BJ)": 11.6, "r²SCAN-D4": 11.5, "ωB97M(2)": 10.8, "CCSD(T)": 10.7}, "spread_across_methods_in_powers_of_ten": 0.8, "in_ωB97M-V": {"set_by": "the products' parting", "ΔH_kJ_per_mol": 86, "log10_of_the_prefactor_of_exp(−ΔH/RT)_per_s": 17.5}}}, "species": [{"species": "ZrCl4(thf)", "name": "tetrachloro(tetrahydrofuran)zirconium", "formula": "C4H8Cl4OZr", "spin": "singlet", "starts_relaxed": {"by the learned potential": 40, "by DFT, until clearly higher": 2}, "in_PBE0-D3(BJ)": {"bonds_to_the_centre": [{"ligand": "Cl", "count": 3, "distances_Å": {"Zr–Cl": 2.351}, "bond_order": 0.97, "relaxed_force_constant_N_per_m": 209, "ligand's_intrinsic_charge_e": -0.37}, {"ligand": "Cl", "count": 1, "distances_Å": {"Zr–Cl": 2.363}, "bond_order": 0.94, "relaxed_force_constant_N_per_m": 196, "ligand's_intrinsic_charge_e": -0.39}, {"ligand": "thf", "count": 1, "distances_Å": {"Zr–O": 2.312}, "bond_order": 0.29, "relaxed_force_constant_N_per_m": 80, "ligand's_intrinsic_charge_e": 0.17}], "angles_degrees": {"Cl–Zr–Cl": [97, 98, 118, 119], "Cl–Zr–O": [81, 83, 84, 178]}, "centre's_charge_e": {"intrinsic": 1.29, "Bader": 2.44}, "dipole_moment_D": 6.84, "highest_filled_level_eV": -8.67, "orbital_gap_eV": 6.5, "zero_point_energy_kJ_per_mol": 326.6, "entropy_at_298_K_J_per_mol_K": 503, "strongest_harmonic_infrared_bands_[cm⁻¹,km/mol]": [[386, 150], [399, 242], [894, 114], [1062, 82], [3078, 26]], "atoms_Å": "Zr 0.000 0.000 0.000; Cl 1.847 -0.078 1.453; Cl -1.023 -2.039 -0.617; Cl 1.195 0.313 -1.989; Cl -1.284 1.968 -0.095; C -3.168 -1.328 2.841; C -2.029 -1.465 3.842; C -0.815 -1.319 2.956; O -1.214 -0.373 1.933; C -2.660 -0.239 1.923; H -4.120 -1.062 3.298; H -3.300 -2.259 2.285; H -2.064 -0.661 4.580; H -2.032 -2.417 4.371; H -0.554 -2.260 2.465; H 0.064 -0.912 3.449; H -2.893 0.764 2.283; H -3.008 -0.340 0.896"}}, {"species": "ZrCl4", "name": "zirconium tetrachloride", "formula": "Cl4Zr", "spin": "singlet", "starts_relaxed": {"by the learned potential": 16, "by DFT, until clearly higher": 3}, "in_PBE0-D3(BJ)": {"bonds_to_the_centre": [{"ligand": "Cl", "count": 4, "distances_Å": {"Zr–Cl": 2.316}, "bond_order": 1.06, "relaxed_force_constant_N_per_m": 249, "ligand's_intrinsic_charge_e": -0.32}], "angles_degrees": {"Cl–Zr–Cl": [109, 110]}, "centre's_charge_e": {"intrinsic": 1.26, "Bader": 2.37}, "dipole_moment_D": 0.0, "highest_filled_level_eV": -9.71, "orbital_gap_eV": 7.02, "zero_point_energy_kJ_per_mol": 13.0, "entropy_at_298_K_J_per_mol_K": 363, "strongest_harmonic_infrared_bands_[cm⁻¹,km/mol]": [[105, 8], [427, 352]], "atoms_Å": "Zr 0.000 0.000 0.000; Cl 0.553 -2.246 0.125; Cl 0.096 0.698 -2.206; Cl 1.498 1.234 1.263; Cl -2.144 0.314 0.816"}}, {"species": "THF", "name": "tetrahydrofuran", "formula": "C4H8O", "smiles": "C1CCOC1", "spin": "singlet"}], "run_times": ["search over shapes, conformers and spins, with the learned potential OrbMol-v2, 3 runs (5 to 18 atoms): 15 to 128 s each on 4 vCPUs (AMD EPYC).", "PBE0-D3(BJ) relaxations and vibrations, in the DFT code (18 atoms): 600 s on 8 vCPUs (AMD EPYC).", "single points in four functionals, with PBE0's charges and bond orders, in the DFT code (18 atoms): 226 s on 8 vCPUs (AMD EPYC).", "PBE0-D3(BJ) relaxations and vibrations, in the DFT code, 2 runs (5 to 13 atoms): 22 to 208 s each on 4 vCPUs (AMD EPYC).", "single points in four functionals, with PBE0's charges and bond orders, in the DFT code, 2 runs (5 to 13 atoms): 40 to 46 s each on 4 vCPUs (AMD EPYC).", "PBE0 single points without and with spin–orbit coupling, in the DFT code (18 atoms): 26 s on 8 vCPUs (AMD EPYC).", "CCSD(T) in a triple-zeta basis, and MP2 in a quadruple-zeta one, in the DFT code (18 atoms): 25 s on one H200.", "PBE0 single points without and with spin–orbit coupling, in the DFT code, 2 runs (5 to 13 atoms): 5 to 7 s each on 4 vCPUs (AMD EPYC).", "CCSD(T) in a triple-zeta basis, and MP2 in a quadruple-zeta one, in the DFT code (5 atoms): 30 s on 8 vCPUs (AMD EPYC).", "CCSD(T) in a triple-zeta basis, and MP2 in a quadruple-zeta one, in the DFT code (13 atoms): 18 s on 16 vCPUs (AMD EPYC).", "PBE0-D3(BJ) single points of the two unrelaxed fragments, in the DFT code (5 atoms): 10 s on 8 vCPUs (AMD EPYC)."]}